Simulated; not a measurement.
{"formula": "CaYAgTe2Se", "space_group": "Cmcm", "property": "band gap under pressure", "method": {"name": "r²SCAN+rVV10, from cells of slightly less and more volume with the shape and atoms relaxed, at 0 K", "program": "dft", "known_error": "In our tests of r²SCAN on nine mostly stiff crystals without moments, the gap's dE/d ln V was on average 1.0 eV from the measured one and its dE/dP 7 meV per GPa, though a soft crystal's error per GPa can be many times that."}, "notes": ["The slopes leave out spin–orbit coupling, which can change them.", "The remaining notes are on the crystal's structure and ground state.", "r²SCAN+rVV10 puts Cu's and Ag's filled d levels too high, so such a compound's gap is typically 0.6 to 1.1 eV too narrow, and can close.", "With spin–orbit coupling a gap in r²SCAN+rVV10 is usually too narrow, so it needn't be nearer the real one than the gap without."], "structure": {"cell": {"a": 4.286, "b": 14.223, "c": 10.714}, "sites": [["Ag", "4c", 0, 0.4799, 0.25], ["Ca", "4c", 0, 0.7391, 0.25], ["Y", "4a", 0, 0, 0], ["Te", "8f", 0, 0.3504, 0.0591], ["Se", "4c", 0, 0.0901, 0.25]], "relaxed_in": "r²SCAN+rVV10", "starting_structure": "a calculated one from the Open Quantum Materials Database"}, "values": {"gap_slope_with_pressure_meV_per_GPa": -44.0, "gap_slope_with_log_volume_eV": 2.16, "least_direct_gap_slope_with_log_volume_eV": 1.86, "hydrostatic_bulk_modulus_GPa": 49.1}, "ground_state": {"method": "r²SCAN+rVV10", "program": "dft", "energy_above_hull_meV_per_atom": 60, "band_gap_eV": 1.13, "band_gap_with_spin_orbit_eV": 0.97, "magnetic_order": "none"}, "notes_on_the_results": {"notes": ["With 2% less and more volume (steps of 0.02 in ln V), and the shape and atoms relaxed, the pressure changes by +1.03 and −0.94 GPa, which is a bulk modulus of 49.1 GPa. Each 1% of volume changes a by 0.31%, b by 0.33% and c by 0.37%.", "The r²SCAN+rVV10 gap changes by −43 meV when squeezed and by +43 meV when stretched, so dE/d ln V is 2.16 eV and dE/dP is −44.0 meV per GPa.", "The least direct gap changes by −38 meV when squeezed and by +37 meV when stretched, so its dE/d ln V is 1.86 eV and its dE/dP is −37.8 meV per GPa."]}, "run_times": {"this_property": ["r²SCAN+rVV10 relaxation in a fixed cell, 6 runs (12 atoms, 144 k-points): from 10 s (3 steps) to 33 s (4 steps) on 16 vCPUs, summing to 2.2 min.", "r²SCAN+rVV10 single point with band energies, 3 runs (12 atoms, 48 k-points, bands at 54 k-points): 6 to 24 s each on 16 vCPUs, summing to 37 s.", "Together these used 45 vCPU-minutes."]}}